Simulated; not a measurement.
{"formula": "Ag2MnV2Se6", "space_group": "C2/m", "property": "band gap", "method": {"name": "HSE06, without phonons or spin–orbit coupling", "program": "our DFT code", "known_error": "In our tests HSE06 and r²SCAN disagreed on which magnets are half-metals, as on Co₂MnSi and Co₂FeSi, and we have no test of one spin's gap against measurement."}, "notes": ["HSE06 exaggerates a metal's splitting of the spins, and can make a half-metal of one that really has no such gap, or no moments.", "The calculation keeps the crystal's symmetry, so it could miss a gap that needs orbitals or charges to order, or atoms to pair.", "The remaining notes are on the crystal's structure and ground state.", "r²SCAN can give a metal moments that are too large, or that the real one lacks, and can choose the wrong order."], "caution": "The crystal's structure or ground state is in some doubt; see the notes after the results.", "structure": {"cell": {"a": 6.406, "b": 10.834, "c": 7.405, "beta": 94.22}, "sites": [["Ag", "4g", 0, 0.141, 0], ["Mn", "2c", 0, 0, 0.5], ["V", "4h", 0, 0.3551, 0.5], ["Se", "4i", 0.3457, 0, 0.7074], ["Se", "8j", 0.1448, 0.1694, 0.3188]], "relaxed_in": "r²SCAN", "starting_structure": "a calculated one from the Alexandria database"}, "values": {"band_gap_eV": 0.0, "gap_of_one_spin_eV": 1.81}, "ground_state": {"method": "r²SCAN", "program": "our DFT code", "energy_above_hull_meV_per_atom": 37, "band_gap_eV": 0.0, "magnetic_order": "ferromagnetic", "kind_of_order_is_decided_in_this_method": false}, "repeats": [{"of": "relaxation and ground state", "report": ["VASP relaxed Ag₂MnV₂Se₆ again in r²SCAN, from our DFT code's structure but with its own starting spins, with VASP's own PAW files and energies of the elements. Our DFT code's values are in brackets.", "It has space group C2/m, with a = 6.407 Å (6.406 Å), b = 10.833 Å (10.834 Å), c = 7.419 Å (7.405 Å), β = 94.50° (94.22°), and no atom shifted by more than 0.008 Å within the cell.", "Formation energy: −0.647 eV per atom (−0.644).", "Volume: 23.33 Å³ per atom (23.30).", "Gap in HSE06: 0.00 eV (0.00).", "Gap in r²SCAN: 0.00 eV (0.00).", "Net moment: 7.00 μB per formula unit (7.00).", "Largest site moment: 3.56 μB (3.56).", "Magnetism: undecided, since the lowest states are too close to rank with confidence. One has opposed spins and no net moment, and the results here are for another, which is ferromagnetic, with a net moment of 7.00 μB per formula unit (μ₀M = 0.318 T). The moments within atomic spheres, whose radii are about 0.4 of each atom's shortest bond and so grow with it, are Mn 3.56, V 1.81, Se1 −0.19, Se2 −0.11 μB.", "This is the lowest state found from 15 collinear starts. On the structure relaxed from parallel spins, rougher runs with fewer k-points give the states these energies in meV per Mn or V atom, by the share of pairs that are opposed: parallel, 0; none of V–V at 3.14 Å, none of Mn–V at 3.57 Å, none at 3.85 Å and all of Mn–Mn at 7.42 Å, +1.4; none of V–V at 3.14 Å, none of Mn–V at 3.57 Å, all at 3.85 Å and none of Mn–Mn at 7.42 Å, +34; Mn opposed to V (none of V–V at 3.14 Å, all of Mn–V at 3.57 Å, all at 3.85 Å and none of Mn–Mn at 7.42 Å), +110; all of V–V at 3.14 Å, half of Mn–V at 3.57 Å, half at 3.85 Å and all of Mn–Mn at 7.42 Å, +159. With the full k-points, and relaxed only where that promised a gain, the best other state lies 1.3 meV per Mn or V atom higher. The list leaves out further states, from +35 up.", "For the gap, VASP ran HSE06 on a coarse k-mesh. Its gap is corrected by the change in our DFT code's from that mesh to the ground state's, which is −0.34 eV."], "run_times": {"this_calculation": ["The learned potential PET-OMat, finite-difference Hessian to precondition DFT's relaxation, 4 runs: from 11 s to 15 s (both of those: 11 atoms) on 4 vCPUs, summing to 49 s.", "Our DFT code, HSE06 single point with band energies (11 atoms, 3 k-points, bands at 5 k-points, spin-polarised): 22 s on 16 vCPUs (AMD EPYC)."]}}], "notes_on_the_results": {"notes": ["The bands touch, cross or nearly do, so any gap is under 0.05 eV.", "The band edges aren't followed once the gap has closed, so how far the bands overlap or have crossed is unknown.", "It is a half-metal in HSE06: the minority spin has a gap of 1.81 eV, with the Fermi level about 0.4 eV above the gap's lower edge.", "In r²SCAN it is a half-metal too.", "The remaining notes are on the crystal's structure and ground state.", "The magnetic order is undecided, since the lowest states are too close to rank with confidence.", "The ground state's bands, in r²SCAN, touch or overlap only slightly, and that functional can close a real gap."]}, "run_times": {"this_property": ["Our DFT code, HSE06 single point with band energies, 5 runs (11 atoms, 63 k-points, spin-polarised): from 1.7 min (bands at 8 k-points) to 7.6 min (bands at 9 k-points) on 16 vCPUs, summing to 16 min.", "Our DFT code, PBEsol+U single point, 6 runs (11 atoms, 12 k-points, spin-polarised): 10 to 16 s each on 4 vCPUs (AMD EPYC), summing to 74 s.", "Our DFT code, PBEsol+U search for the lowest filling of the orbitals (11 atoms, 12 k-points, spin-polarised, light settings): 38 s on 4 vCPUs (AMD EPYC).", "Together these used 4.3 vCPU-hours."]}}